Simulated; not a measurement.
{"formula": "Ba2CaWO6", "space_group": "C2/m", "property": "band gap under pressure", "method": {"name": "r²SCAN, from cells of slightly less and more volume with the shape and atoms relaxed, at 0 K", "program": "dft", "known_error": "In our tests of r²SCAN on nine mostly stiff crystals without moments, the gap's dE/d ln V was on average 1.0 eV from the measured one and its dE/dP 7 meV per GPa, though a soft crystal's error per GPa can be many times that."}, "notes": ["The slopes leave out spin–orbit coupling, which can change them.", "The remaining notes are on the crystal's structure and ground state.", "In a wide-gap oxide of Ti, V, Nb, Ta, Mo or W, the gap in r²SCAN is typically 0 to 15% below the measured edge of absorption, by our tests."], "caution": "Some of these results are doubtful; see the notes after them.", "structure": {"cell": {"a": 10.282, "b": 5.933, "c": 5.962, "beta": 125.35}, "sites": [["Ba", "4i", 0.2498, 0, 0.7487], ["Ca", "2a", 0, 0, 0], ["W", "2d", 0, 0.5, 0.5], ["O", "4i", 0.272, 0, 0.2342], ["O", "8j", 0.0195, 0.2708, 0.2922]], "relaxed_in": "r²SCAN", "starting_structure": "a calculated one from the Materials Project"}, "values": {"gap_slope_with_pressure_meV_per_GPa": 13.2, "gap_slope_with_log_volume_eV": -1.63, "least_direct_gap_slope_with_log_volume_eV": -1.74, "hydrostatic_bulk_modulus_GPa": 124}, "ground_state": {"method": "r²SCAN", "program": "dft", "energy_above_hull_meV_per_atom": 0, "band_gap_eV": 3.34, "band_gap_with_spin_orbit_eV": 3.33, "magnetic_order": "none"}, "notes_on_the_results": {"notes": ["With 2% less and more volume (steps of 0.02 in ln V), and the shape and atoms relaxed, the pressure changes by +2.60 and −2.36 GPa, which is a bulk modulus of 124 GPa. Each 1% of volume changes a by 0.33%, b by 0.34% and c by 0.31%, and the angles too.", "The r²SCAN gap changes by +33 meV when squeezed and by −33 meV when stretched, so dE/d ln V is −1.63 eV and dE/dP is 13.2 meV per GPa.", "The least direct gap changes by +35 meV when squeezed and by −35 meV when stretched, so its dE/d ln V is −1.74 eV and its dE/dP is 14.1 meV per GPa.", "Its elastic constants didn't settle whether the structure is mechanically stable, and these results are for it with its symmetry kept."]}, "run_times": {"this_property": ["r²SCAN relaxation in a fixed cell, 7 runs (10 atoms, 280 k-points): from 10 s (2 steps) to 32 s (4 steps) on 16 vCPUs (AMD EPYC), summing to 2.0 min.", "r²SCAN single point with band energies, 3 runs (10 atoms, 4×4×4 k-mesh, bands at 74 k-points): 12 to 14 s each on 4 vCPUs (AMD EPYC), summing to 39 s.", "Together these used 35 vCPU-minutes."]}}